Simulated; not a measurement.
{"formula": "Hf3Ti4Sn2", "space_group": "C2/m", "property": "electric field gradients and quadrupole couplings", "method": {"name": "r²SCAN", "program": "dft", "known_error": "In our tests on 74 crystals, none a known magnet or with a U, 83 quadrupole couplings lay typically 10% from the measured ones, but small ones can be far off, and in four salts with nearly degenerate d orbitals Fe's Mössbauer splittings were mostly 1.6 to 3 times too large."}, "notes": ["The gradients are for atoms at rest. Vzz is the tensor's principal value of largest size. A coupling is the size of eQVzz/h, for the isotope's tabulated quadrupole moment Q (Stone, IAEA, INDC(NDS)-0833, 2021). A site's number counts its element's sites in the structure's order.", "Spin–orbit coupling is left out, which can move the gradients at and beside Hf and Sn. In our tests it moved some heavy elements' by next to nothing, and Bi's in Bi₂Se₃ by over half.", "The gradients are those of the magnetic state, whose order, uneven filling of the orbitals or slight distortion can give a site a gradient or an asymmetry that the structure's symmetry forbids. Where it makes a site's atoms differ, the largest is given. An NQR line leaves out the hyperfine field of that order, which would split it.", "The remaining notes are on the crystal's structure and ground state.", "r²SCAN can give a metal moments that are too large, or that the real one lacks, and can choose the wrong order."], "caution": "Some of these results are doubtful; see the notes after them.", "values": {"sites": {"Hf1": {"Vzz_1e21_V_per_m2": -35.0, "asymmetry": 0.09, "isotope": "177Hf", "quadrupole_coupling_size_MHz": 2849, "highest_NQR_line_MHz": 610}, "Hf2": {"Vzz_1e21_V_per_m2": -17.6, "asymmetry": 0.39, "isotope": "177Hf", "quadrupole_coupling_size_MHz": 1433, "highest_NQR_line_MHz": 302}, "Ti1": {"Vzz_1e21_V_per_m2": -3.06, "asymmetry": 0.52, "Vzz_axis": "at 48° to its shortest bond (to Ti)", "isotope": "49Ti", "quadrupole_coupling_size_MHz": 18.3, "highest_NQR_line_MHz": 3.8}, "Ti2": {"Vzz_1e21_V_per_m2": 1.64, "asymmetry": 0.54, "Vzz_axis": "at 87° to its shortest bond (to Ti)", "isotope": "49Ti", "quadrupole_coupling_size_MHz": 9.78, "highest_NQR_line_MHz": 2.03}, "Sn": {"Vzz_1e21_V_per_m2": 3.88, "asymmetry": 0.09}}}, "structure": {"cell": {"a": 10.076, "b": 4.015, "c": 9.495, "beta": 111.97}, "sites": [["Hf", "2a", 0, 0, 0], ["Hf", "4i", 0.341, 0, 0.4532], ["Ti", "4i", 0.0062, 0, 0.6829], ["Ti", "4i", 0.3314, 0, 0.1076], ["Sn", "4i", 0.3291, 0, 0.7779]], "relaxed_in": "r²SCAN", "starting_structure": "a calculated one from the Alexandria database"}, "ground_state": {"method": "r²SCAN", "program": "dft", "energy_above_hull_meV_per_atom": 66, "magnetic_order": "antiferromagnetic"}, "notes_on_the_results": {"notes": ["At Hf1, Hf2 and Sn, a coarser mesh of k-points may change the gradient by up to a quarter, or by 0.04 × 10²¹ V/m² where it is small.", "The remaining notes are on the crystal's structure and ground state.", "In its magnetic order, a distortion shifts atoms by up to 0.01 Å, which is averaged out in the structure that is given."]}, "run_times": {"this_property": ["r²SCAN single point with electric field gradients, 2 runs (18 atoms, spin-polarised): 84 s (270 k-points) and 7.4 min (576 k-points) on 16 vCPUs."]}}